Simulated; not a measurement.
{"formula": "TaIrAl2", "space_group": "P4/mmm", "property": "Bader charges", "method": {"name": "r²SCAN, with Bader's analysis of the density", "program": "our DFT code", "known_error": "In our tests on over 100 crystals, our DFT code's and VASP's mean charges of an element differed by 0.01 e in the median, and by about 0.3 e at most, in perchlorates, where our DFT code's match a calculation with all the electrons."}, "notes": ["A Bader charge is not an oxidation state: in a salt it's usually smaller, and in an alloy it also counts how the atoms share the space.", "Our own script averages the atoms' charges, and gives any maximum of the density on a bond between two like atoms of a non-metal or metalloid to those atoms.", "Electrons between the atoms, as in an electride, count as an atom's unless the density has a maximum there.", "The values leave out spin–orbit coupling."], "values": {"mean_charges_e": {"Ta": -0.28, "Ir": -2.76, "Al": 1.52}, "mean_basin_volumes_Å3": {"Ta": 20.1, "Ir": 24.7, "Al": 7.5}}, "structure": {"cell": {"a": 2.921, "c": 7.015}, "sites": [["Ta", "1a", 0, 0, 0], ["Ir", "1b", 0, 0, 0.5], ["Al", "2h", 0.5, 0.5, 0.2816]], "relaxed_in": "r²SCAN", "starting_structure": "a calculated one from the Alexandria database"}, "ground_state": {"method": "r²SCAN", "program": "our DFT code", "energy_above_hull_meV_per_atom": 74, "magnetic_order": "none"}, "run_times": {"this_property": ["Our DFT code, r²SCAN single point with Bader charges (4 atoms, 3,468 k-points): 9 s on 4 vCPUs (AMD EPYC)."]}}